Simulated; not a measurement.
{"formula": "AgGaSe2", "space_group": "I-42d", "property": "a calculation that gave no result", "of": "the paramagnet's gap, local moments and mass enhancement, from its d electrons' repulsion", "method": {"name": "DFT+DMFT, starting from the crystal as relaxed in r²SCAN", "program": "Quantum ESPRESSO 7.5", "settings": {"double_counting": "fixed", "bands": "pbesol", "kelvin": 600, "anion_u": true}, "in_general": "Dynamical mean-field theory solves open d shells' density–density repulsion by quantum Monte Carlo, without magnetic order, spin–orbit coupling or correlations between atoms. It starts from DFT, with a fixed U lowering anions' p levels. U is from linear response (±0.5 eV), and J 70% of the atom's. Gaps are mostly within 1 eV of measurement (Fe₂O₃'s is nearly doubled), γ within about threefold. Some Mott insulators stay metallic. This calculation starts from PBEsol's bands. In our tests its gaps on r²SCAN's and PBEsol's bands differed by up to about 0.8 eV, either way. On r²SCAN's its γ was lower in 9 of 10 metals, typically by 15%, and so further below measurement in 8. On r²SCAN's bands over a third of the high-spin oxides of Mn, Fe and Co didn't settle, and so got no values. On PBEsol's, the fluoride MnF₂'s gap is 2 to 4 eV too narrow. Quantum ESPRESSO gives the bands and U. TRIQS gives the orbitals and lattice sums, and w2dynamics the Monte Carlo, which TRIQS repeats. Our own scripts run the loop, fit the self-energy, and derive gaps, masses and γ."}, "notes": ["Its times may leave out other runs that it had begun."], "structure": {"cell": {"a": 6.016, "c": 10.995}, "sites": [["Ag", "4a", 0, 0, 0], ["Ga", "4b", 0, 0, 0.5], ["Se", "8d", 0.2823, 0.25, 0.125]], "relaxed_in": "r²SCAN", "starting_structure": "a measured one from the Crystallography Open Database"}, "notes_on_the_results": {"notes": ["In PBEsol without spin, the d shell of Ag has under 0.25 states in the nearest 1.5 eV of the filled bands or of the empty ones. That is this method's cut-off, so it finds no open shell to correlate."]}, "run_times": {"this_calculation": ["Quantum ESPRESSO, PBEsol ground state with its orbital projections (8 atoms): 10 s on 16 vCPUs (Intel Xeon)."]}}